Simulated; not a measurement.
{"series": "on bare GaN(10-10): HfL₄ dissociates at its bond to L", "what_changes": "the ligand L", "about": "These values are gathered from the members' own records, and the series may have further members that aren't given here. A pair of members is compared in the methods that have both. The methods disagree on it if two put it in opposite orders, each by more than any stated margin, and it's otherwise too close to tell if one is within that margin. Signs are counted likewise. A percentage is null where the mean size is within the margin. Agreement between methods doesn't show that they're right.", "quantities": [{"quantity": "the barrier from the lowest earlier minimum on the surface to the saddle, in eV"}, {"quantity": "the largest rise on the whole way from the reactants to the products, any desorption included, in eV"}, {"quantity": "the saddle's energy from the gas, in eV", "methods_and_checks": ["Plane-wave PAW DFT on slabs in the DFT code, with no zero-point terms. A learned potential proposed the structures, r²SCAN+rVV10 converged them, and any other method is a single point on those. This sort of step missed our check against measurements. Against 2 measured activation energies of water's and methanol's sticking on Si(001), with zero-point terms added, r²SCAN+rVV10 was off by 0.45 eV on average (123% of their mean size), and too low in each. On the same structures the error was 0.27 eV (74%) in HSE06-D3(BJ), 0.33 eV (92%) in rev-vdW-DF2, 0.15 eV (40%) in RPBE. An apparent activation energy of sticking is only a rough measure of the saddle's energy from the gas. No precursor was checked. RPBE has no dispersion term, so can put a state that dispersion binds, as it does a large adsorbed molecule, far too high. The methods' agreement is therefore also counted without it."], "members": [{"member": "Cl", "r²SCAN+rVV10": -3.65, "HSE06-D3(BJ)": -4.03, "rev-vdW-DF2": -3.14, "RPBE": -1.68, "ωB97M-V": -3.84}, {"member": "NMe₂", "note": "Its own record lists a doubt. Its path starts with a bond already parted, so its barrier may be only a later part's.", "r²SCAN+rVV10": -4.19, "HSE06-D3(BJ)": -4.45, "rev-vdW-DF2": -3.53, "RPBE": -0.49, "ωB97M-V": -4.56}], "agreement": {"margin": 0.03, "all methods but RPBE": {"on_each_member's_sign": {"agree": 2, "disagree": 0}, "on_each_pair's_order": {"agree": 1, "disagree": 0}}, "all methods": {"on_each_member's_sign": {"agree": 2, "disagree": 0}, "on_each_pair's_order": {"agree": 0, "disagree": 1}}, "HSE06-D3(BJ) against r²SCAN+rVV10": {"on_each_member's_sign": {"agree": 2, "disagree": 0}, "on_each_pair's_order": {"agree": 1, "disagree": 0}, "mean_difference": -0.32, "mean_absolute_difference_as_percent_of_the_mean_size": 8.2, "mean_absolute_difference_in_changes_between_members_as_percent_of_their_mean_size": 22.2}, "rev-vdW-DF2 against r²SCAN+rVV10": {"on_each_member's_sign": {"agree": 2, "disagree": 0}, "on_each_pair's_order": {"agree": 1, "disagree": 0}, "mean_difference": 0.585, "mean_absolute_difference_as_percent_of_the_mean_size": 14.9, "mean_absolute_difference_in_changes_between_members_as_percent_of_their_mean_size": 27.8}, "ωB97M-V against r²SCAN+rVV10": {"on_each_member's_sign": {"agree": 2, "disagree": 0}, "on_each_pair's_order": {"agree": 1, "disagree": 0}, "mean_difference": -0.28, "mean_absolute_difference_as_percent_of_the_mean_size": 7.1, "mean_absolute_difference_in_changes_between_members_as_percent_of_their_mean_size": 33.3}, "RPBE against r²SCAN+rVV10": {"on_each_member's_sign": {"agree": 2, "disagree": 0}, "on_each_pair's_order": {"agree": 0, "disagree": 1}, "mean_difference": 2.83, "mean_absolute_difference_as_percent_of_the_mean_size": 72.3, "mean_absolute_difference_in_changes_between_members_as_percent_of_their_mean_size": 320.4}}}, {"quantity": "the adsorption energy, in eV", "methods_and_checks": ["Plane-wave PAW DFT on slabs in the DFT code, with no zero-point terms. A learned potential proposed the structures, r²SCAN+rVV10 converged them, and any other method is a single point on those. This sort of step missed our check against measurements. Against 2 measured activation energies of water's and methanol's sticking on Si(001), with zero-point terms added, r²SCAN+rVV10 was off by 0.45 eV on average (123% of their mean size), and too low in each. On the same structures the error was 0.27 eV (74%) in HSE06-D3(BJ), 0.33 eV (92%) in rev-vdW-DF2, 0.15 eV (40%) in RPBE. An apparent activation energy of sticking is only a rough measure of the saddle's energy from the gas. No precursor was checked. RPBE has no dispersion term, so can put a state that dispersion binds, as it does a large adsorbed molecule, far too high. The methods' agreement is therefore also counted without it."], "members": [{"member": "Cl", "r²SCAN+rVV10": -3.96, "HSE06-D3(BJ)": -4.37, "rev-vdW-DF2": -3.43, "RPBE": -1.77, "ωB97M-V": -4.16}, {"member": "NMe₂", "note": "Its own record lists a doubt. Its path starts with a bond already parted, so its barrier may be only a later part's.", "r²SCAN+rVV10": -4.74, "HSE06-D3(BJ)": -4.99, "rev-vdW-DF2": -4.09, "RPBE": -1.37, "ωB97M-V": -5.08}], "agreement": {"margin": 0.03, "all methods but RPBE": {"on_each_member's_sign": {"agree": 2, "disagree": 0}, "on_each_pair's_order": {"agree": 1, "disagree": 0}}, "all methods": {"on_each_member's_sign": {"agree": 2, "disagree": 0}, "on_each_pair's_order": {"agree": 0, "disagree": 1}}, "HSE06-D3(BJ) against r²SCAN+rVV10": {"on_each_member's_sign": {"agree": 2, "disagree": 0}, "on_each_pair's_order": {"agree": 1, "disagree": 0}, "mean_difference": -0.33, "mean_absolute_difference_as_percent_of_the_mean_size": 7.6, "mean_absolute_difference_in_changes_between_members_as_percent_of_their_mean_size": 20.5}, "rev-vdW-DF2 against r²SCAN+rVV10": {"on_each_member's_sign": {"agree": 2, "disagree": 0}, "on_each_pair's_order": {"agree": 1, "disagree": 0}, "mean_difference": 0.59, "mean_absolute_difference_as_percent_of_the_mean_size": 13.6, "mean_absolute_difference_in_changes_between_members_as_percent_of_their_mean_size": 15.4}, "ωB97M-V against r²SCAN+rVV10": {"on_each_member's_sign": {"agree": 2, "disagree": 0}, "on_each_pair's_order": {"agree": 1, "disagree": 0}, "mean_difference": -0.27, "mean_absolute_difference_as_percent_of_the_mean_size": 6.2, "mean_absolute_difference_in_changes_between_members_as_percent_of_their_mean_size": 17.9}, "RPBE against r²SCAN+rVV10": {"on_each_member's_sign": {"agree": 2, "disagree": 0}, "on_each_pair's_order": {"agree": 0, "disagree": 1}, "mean_difference": 2.78, "mean_absolute_difference_as_percent_of_the_mean_size": 63.9, "mean_absolute_difference_in_changes_between_members_as_percent_of_their_mean_size": 151.3}}}, {"quantity": "the reaction energy, in eV", "methods_and_checks": ["Plane-wave PAW DFT on slabs in the DFT code, with no zero-point terms. A learned potential proposed the structures, r²SCAN+rVV10 converged them, and any other method is a single point on those. This sort of step missed our check against measurements. Against 2 measured activation energies of water's and methanol's sticking on Si(001), with zero-point terms added, r²SCAN+rVV10 was off by 0.45 eV on average (123% of their mean size), and too low in each. On the same structures the error was 0.27 eV (74%) in HSE06-D3(BJ), 0.33 eV (92%) in rev-vdW-DF2, 0.15 eV (40%) in RPBE. An apparent activation energy of sticking is only a rough measure of the saddle's energy from the gas. No precursor was checked. RPBE has no dispersion term, so can put a state that dispersion binds, as it does a large adsorbed molecule, far too high. The methods' agreement is therefore also counted without it."], "members": [{"member": "Cl", "r²SCAN+rVV10": -3.67, "HSE06-D3(BJ)": -4.04, "rev-vdW-DF2": -3.18, "RPBE": -1.7, "ωB97M-V": -3.87}, {"member": "NMe₂", "note": "Its own record lists a doubt. Its path starts with a bond already parted, so its barrier may be only a later part's.", "r²SCAN+rVV10": -4.87, "HSE06-D3(BJ)": -5.07, "rev-vdW-DF2": -4.28, "RPBE": -1.26, "ωB97M-V": -5.15}], "agreement": {"margin": 0.03, "all methods but RPBE": {"on_each_member's_sign": {"agree": 2, "disagree": 0}, "on_each_pair's_order": {"agree": 1, "disagree": 0}}, "all methods": {"on_each_member's_sign": {"agree": 2, "disagree": 0}, "on_each_pair's_order": {"agree": 0, "disagree": 1}}, "HSE06-D3(BJ) against r²SCAN+rVV10": {"on_each_member's_sign": {"agree": 2, "disagree": 0}, "on_each_pair's_order": {"agree": 1, "disagree": 0}, "mean_difference": -0.285, "mean_absolute_difference_as_percent_of_the_mean_size": 6.7, "mean_absolute_difference_in_changes_between_members_as_percent_of_their_mean_size": 14.2}, "rev-vdW-DF2 against r²SCAN+rVV10": {"on_each_member's_sign": {"agree": 2, "disagree": 0}, "on_each_pair's_order": {"agree": 1, "disagree": 0}, "mean_difference": 0.54, "mean_absolute_difference_as_percent_of_the_mean_size": 12.6, "mean_absolute_difference_in_changes_between_members_as_percent_of_their_mean_size": 8.3}, "ωB97M-V against r²SCAN+rVV10": {"on_each_member's_sign": {"agree": 2, "disagree": 0}, "on_each_pair's_order": {"agree": 1, "disagree": 0}, "mean_difference": -0.24, "mean_absolute_difference_as_percent_of_the_mean_size": 5.6, "mean_absolute_difference_in_changes_between_members_as_percent_of_their_mean_size": 6.7}, "RPBE against r²SCAN+rVV10": {"on_each_member's_sign": {"agree": 2, "disagree": 0}, "on_each_pair's_order": {"agree": 0, "disagree": 1}, "mean_difference": 2.79, "mean_absolute_difference_as_percent_of_the_mean_size": 65.3, "mean_absolute_difference_in_changes_between_members_as_percent_of_their_mean_size": 136.7}}}]}